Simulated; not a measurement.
{"formula": "BaMoO3", "space_group": "Cm", "property": "surface energy and band edges", "of": {"face": "(1 0 -1)", "terminations": ["half a plane of O, with Mo at 0.31 Å and 2 O at 0.40 Å beneath it as cut", "half a plane of O, with Ba at 0.87 Å and O at 1.11 Å beneath it as cut"]}, "method": {"name": "r²SCAN+U (U = 2.7 eV on Mo) on a slab", "program": "dft"}, "notes": ["The cut leaves half of one plane on each side, and a face that ends in a whole plane can have very different values.", "The cut breaks 24.0 Ba–O (2.88 to 3.10 Å), 6.8 Mo–O (2.01 to 2.09 Å) and 1.7 Mo–Mo (2.55 Å) bonds per nm², for the two new faces together.", "The slab's two sides differ, so its energy and stress are their means, and any pair of numbers is in the order of the terminations.", "With a U, the d or f electrons at a face may have several states, and no other was sought.", "The slab is bare and stoichiometric. A learned potential (PET-OMat) chose its cut.", "The remaining notes are on the crystal's structure and ground state.", "The gap in r²SCAN+U may be too narrow, but a U on Mo or W can also open a gap in a crystal that is really a metal.", "r²SCAN+U can choose the wrong magnetic order, or give one to a crystal that really has none.", "With a U, an order of the d orbitals can distort a crystal far more than it really does."], "caution": "Some of these results are doubtful; see the notes after them.", "structure": {"cell": {"a": 10.257, "b": 5.889, "c": 8.019, "beta": 115.58}, "sites": [["Ba", "2a", 0, 0, 0], ["Ba", "2a", 0.2111, 0, 0.6348], ["Ba", "2a", 0.429, 0, 0.2773], ["Mo", "2a", 0.592, 0, 0.7829], ["Mo", "2a", 0.7151, 0, 0.1356], ["Mo", "2a", 0.8324, 0, 0.4936], ["O", "2a", 0.4947, 0, 0.9573], ["O", "2a", 0.7038, 0, 0.6361], ["O", "2a", 0.9329, 0, 0.3142], ["O", "4b", 0.1905, 0.2698, 0.3091], ["O", "4b", 0.234, 0.2636, 0.9662], ["O", "4b", 0.4606, 0.2539, 0.6392]], "relaxed_in": "r²SCAN+U (U = 2.7 eV on Mo)", "starting_structure": "a calculated one from the Open Quantum Materials Database", "slab": {"atoms": 150, "thickness_A": 18.7, "surface_cell": {"a": 5.89, "b": 19.85, "gamma": 90.0}}}, "values": {"mean_surface_energy_J_per_m2": null, "ionisation_energy_eV": null, "electron_affinity_eV": null}, "ground_state": {"method": "r²SCAN+U", "program": "dft", "energy_above_hull_meV_per_atom": 107, "magnetic_order": "antiferromagnetic"}, "notes_on_the_results": {"notes": ["Those differ slightly, which adds to the error of any difference between the runs, and can by itself fail a check.", "As cut, the slab has an electric field inside, from a polar cut or from charge that passes between its sides, and it wasn't relaxed. Another termination of this face needn't have one. Such a field tilts a slab's levels, and makes its energy depend on its thickness. So its figures are unreliable, and none is given as a value.", "The remaining notes are on the crystal's structure and ground state.", "The crystal's relaxation began in space group R-3m with 15 atoms in the primitive cell, and didn't keep that symmetry.", "The crystal lies 107 meV per atom above another structure of this formula, one built by analogy with a form of SrMoO₃, in space group P4/mmm.", "Another structure of this formula, one from the Materials Project in space group P4/mmm, lies 87 meV per atom below the crystal.", "A U works against bonds between atoms of Mo or W, and favours moments in their place: in our tests with r²SCAN, it removed the pairs of MoO₂'s measured structure, and took the real La₂Mo₂O₇ from 9 to 67 meV per atom above the hull. This crystal has such bonds, so its energy above the hull is probably too high. Here such atoms have moments and lie near enough to bond, so those moments, the structure and any gap may be false."], "on_the_method": {"known_error": "None applies, since it gives no value."}}, "run_times": {"this_property": ["The learned potential PET-OMat, first guess at the structure, which DFT may not use (30 atoms): 12 s on 4 vCPUs (Intel Xeon).", "The learned potential PET-OMat, screening and relaxations of candidate slabs, 5 runs: from 2.0 min (at most 96 atoms, 1 face) to 7.3 min (at most 96 atoms, 8 faces) on 16 vCPUs (AMD EPYC), summing to 22 min.", "r²SCAN+U single point, 2 runs (90 atoms, spin-polarised, cell with vacuum): 52 min (25 k-points) and 2.2 h (100 k-points) on 32 vCPUs.", "r²SCAN+U single point, 22 runs (spin-polarised): from 28 s (30 atoms, 75 k-points) to 36 min (150 atoms, 10 k-points, cell with vacuum) on 16 vCPUs, summing to 2.9 h.", "r²SCAN+U single point, 3 runs (spin-polarised, cell with vacuum): from 8.3 min (90 atoms, 70 k-points) to 47 min (150 atoms, 30 k-points) on 32 vCPUs, summing to 76 min.", "r²SCAN+U relaxation in a fixed cell, 9 runs (spin-polarised): from 4.5 min (30 atoms, 75 k-points, 10 steps) to 40 min (90 atoms, 8 k-points, cell with vacuum, 9 steps) on 16 vCPUs, summing to 1.7 h.", "r²SCAN+U relaxation in a fixed cell, 3 runs (spin-polarised): from 16 min (90 atoms, 35 k-points, cell with vacuum, 11 steps) to 58 min (150 atoms, 8 k-points, cell with vacuum, 26 steps) on 32 vCPUs, summing to 97 min.", "r²SCAN+U single point with band energies (90 atoms, 70 k-points, bands at 29 k-points, spin-polarised, cell with vacuum): 14 min on 32 vCPUs (Intel Xeon).", "r²SCAN+U single point with band energies, 4 runs (spin-polarised): from 10 s (30 atoms, 24 k-points, bands at 1 k-point) to 32 min (150 atoms, 10 k-points, bands at 14 k-points, cell with vacuum) on 16 vCPUs, summing to 39 min.", "HSE06 single point with band energies (30 atoms, 24 k-points, bands at 3 k-points, spin-polarised): 2.0 min on 16 vCPUs (AMD EPYC).", "HSE06 single point with band energies (30 atoms, 24 k-points, bands at 3 k-points, spin-polarised): 45 s on 32 vCPUs (AMD EPYC).", "PBEsol+U single point, 2 runs (30 atoms, 9 k-points, spin-polarised): 17 to 22 s each on 4 vCPUs (AMD EPYC).", "PBEsol+U search for the lowest filling of the orbitals (30 atoms, 9 k-points, spin-polarised, light settings): 2.4 min on 4 vCPUs (AMD EPYC).", "HSE06 single point, unfinished, 2 runs (60 atoms, spin-polarised, cell with vacuum): 20 h (12 k-points) and 20 h (6 k-points) on 16 vCPUs (Intel Xeon).", "Together these used 927 vCPU-hours.", "These runs were for 8 cuts of its faces together."]}}